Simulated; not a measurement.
{"formula": "MoRh6Pd", "space_group": "P4/mmm", "property": "orbital make-up of the electronic states", "method": {"name": "r²SCAN, with Löwdin's projections of the states", "program": "our DFT code", "known_error": "In our tests on 61 crystals, our DFT code and VASP agreed within 0.05 eV on a centre and 1 point on a share nine times in ten, but another choice of orbitals often changes a share by 10 to 60% of itself, and typically moves a centre by 0.1 eV, or by 0.3 for an early metal's d and 0.7 for a metal's p."}, "notes": ["Our DFT code projects the states on free atoms' orbitals, made orthogonal by Löwdin's method, and our own script averages over energy, so counts and shares are approximate.", "A shell's centre is the mean energy of the middle 80% of its filled states, over all its element's atoms, and its marks are the means around their 10% and 90% points. Its count includes its share of the bonds, so a formally empty shell has one too.", "Energies are from the Fermi level, and states are counted down to −12 eV, or −17 for Mo 4d. A shell may have gaps between its marks, so its centre is a mean and needn't be a level. Weight in a distant band can pull a mark far out, and the centre too.", "Densities of states are of both spins, and are converged to about 5%, except beside narrow peaks and in dips. Those at the Fermi level are averaged over about 0.1 eV, so beside a steep edge they take in its tail.", "The rest of the states lies in shells that aren't named, such as most elements' outer s, or in no orbital, as between the atoms. Most metals' empty p shells aren't projected on, so their neighbours' counts and shares take in part of that weight."], "structure": {"cell": {"a": 3.834, "c": 7.638}, "sites": [["Mo", "1a", 0, 0, 0], ["Rh", "1c", 0.5, 0.5, 0], ["Rh", "1d", 0.5, 0.5, 0.5], ["Rh", "4i", 0, 0.5, 0.2424], ["Pd", "1b", 0, 0, 0.5]], "relaxed_in": "r²SCAN", "starting_structure": "a calculated one from the Alexandria database"}, "values": {"filled_shells": {"Mo 4d": {"electrons_per_atom": 5.0, "centre_eV": -3.41, "lower_mark_eV": -5.7, "upper_mark_eV": -0.9}, "Rh 4d": {"electrons_per_atom": 8.2, "centre_eV": -3.0, "lower_mark_eV": -5.4, "upper_mark_eV": -0.7}, "Pd 4d": {"electrons_per_atom": 9.2, "centre_eV": -3.19, "lower_mark_eV": -5.2, "upper_mark_eV": -0.8}}, "states_at_the_fermi_level_per_eV_per_atom": 0.95, "mean_states_per_eV_per_atom_in_ranges_from_the_fermi_level": {"−1.5 to 0 eV": 1.24, "−0.3 to 0 eV": 1.03, "0 to 0.3 eV": 0.92, "0 to 1.5 eV": 0.91}, "shares_at_the_fermi_level_percent": {"Rh 4d": 71, "Pd 4d": 10, "Mo 4d": 9, "the rest": 10}, "states_at_the_fermi_level_per_eV_per_atom_of_its_element": {"Mo 4d": 0.66, "Rh 4d": 0.9, "Pd 4d": 0.78}}, "ground_state": {"method": "r²SCAN", "program": "our DFT code", "energy_above_hull_meV_per_atom": 33, "magnetic_order": "none"}, "notes_on_the_results": {"notes": ["Within 1.5 eV of the Fermi level the density of states, per eV and atom and averaged over about 0.1 eV, is highest (1.44) at −1.10 eV. Within 1.5 eV of the Fermi level it is lowest (0.60) at +1.20 eV."]}, "run_times": {"this_property": ["Our DFT code, r²SCAN single point with density of states (8 atoms, 405 k-points, 2,601-point k-mesh for the density of states): 40 s on 4 vCPUs (AMD EPYC)."]}}